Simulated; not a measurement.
{"formula": "Ca3Rh2Ge7", "space_group": "Cmmm", "property": "electric field gradients and quadrupole couplings", "method": {"name": "r²SCAN", "program": "dft", "known_error": "In our tests on 74 crystals, 83 quadrupole couplings of various elements lay typically 10% from the measured ones, and within 25% four times in five, though small ones can be far off."}, "notes": ["The gradients are for atoms at rest. Vzz is the tensor's principal value of largest size. A coupling is the size of eQVzz/h, for the isotope's tabulated quadrupole moment Q (Stone, IAEA, INDC(NDS)-0833, 2021). A site's number counts its element's sites in the structure's order."], "caution": "Some of these results are doubtful; see the notes after them.", "structure": {"cell": {"a": 4.224, "b": 25.714, "c": 4.4}, "sites": [["Ca", "2a", 0, 0, 0], ["Ca", "4j", 0, 0.3183, 0.5], ["Rh", "4i", 0, 0.1276, 0], ["Ge", "2c", 0.5, 0, 0.5], ["Ge", "4i", 0, 0.2215, 0], ["Ge", "4i", 0, 0.4181, 0], ["Ge", "4j", 0, 0.0836, 0.5]], "relaxed_in": "r²SCAN", "starting_structure": "a calculated one from the Alexandria database"}, "values": {"sites": {"Ca1": {"Vzz_1e21_V_per_m2": 1.08, "asymmetry": 0.91, "Vzz_axis": "along c", "isotope": "43Ca", "quadrupole_coupling_size_MHz": 1.07, "highest_NQR_line_MHz": 0.208}, "Ca2": {"Vzz_1e21_V_per_m2": 0.54, "asymmetry": 0.22, "Vzz_axis": "along b", "isotope": "43Ca", "quadrupole_coupling_size_MHz": 0.53, "highest_NQR_line_MHz": 0.113}, "Rh": {"Vzz_1e21_V_per_m2": -3.99, "asymmetry": 0.14}, "Ge1": {"Vzz_1e21_V_per_m2": 5.15, "asymmetry": 0.21, "isotope": "73Ge", "quadrupole_coupling_size_MHz": 24.4, "highest_NQR_line_MHz": 4.06}, "Ge2": {"Vzz_1e21_V_per_m2": 8.09, "asymmetry": 0.6, "isotope": "73Ge", "quadrupole_coupling_size_MHz": 38.4, "highest_NQR_line_MHz": 6.2}, "Ge3": {"Vzz_1e21_V_per_m2": 18.5, "asymmetry": 0.06, "isotope": "73Ge", "quadrupole_coupling_size_MHz": 87.5, "highest_NQR_line_MHz": 14.6}, "Ge4": {"Vzz_1e21_V_per_m2": 13.9, "asymmetry": 0.11, "isotope": "73Ge", "quadrupole_coupling_size_MHz": 65.9, "highest_NQR_line_MHz": 11.0}}}, "ground_state": {"method": "r²SCAN", "program": "dft", "energy_above_hull_meV_per_atom": 103, "magnetic_order": "none"}, "notes_on_the_results": {"notes": ["At Ca1, a coarser mesh of k-points changes the gradient by 6%.", "At Rh, Ge1, Ge2, Ge3 and Ge4, a coarser mesh of k-points may change the gradient by up to a quarter, or by 0.04 × 10²¹ V/m² where it is small.", "Where the asymmetry is near 1, Vzz's sign and axis say little."]}, "run_times": {"this_property": ["r²SCAN single point with electric field gradients, 2 runs (12 atoms): 9 s (495 k-points) and 21 s (810 k-points) on 16 vCPUs (AMD EPYC)."]}}